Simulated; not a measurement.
{"property": "core-level binding energies and their shifts (XPS)", "surface": "bare monoclinic HfO₂(001)", "species": "iPrOH (isopropanol), adsorbed whole. Its O is bonded to 1 Hf of the surface. It donates 1 hydrogen bond. Within the slab 1 Hf–O bond opened and 1 Hf–O bond formed.", "structure_from": "r²SCAN+rVV10 in our DFT code relaxed it, after a search with a learned potential. It's the lowest structure found in which the adsorbate stays whole, but the search also met a lower product of a reaction. In that functional it lies at -2.39 eV from the clean slab and the free adsorbate.", "series": ["Core levels after adsorption of water and the alcohols, ROH, on bare monoclinic HfO₂(001), changing the group R", "Core levels after adsorption of iPrOH on monoclinic HfO₂(001), changing how the surface is ended"], "slab": "The slab was cut from the bulk crystal, with 4 trilayers, of which the lowest is held. Its back is bare and relaxed. Here its cell has 65 O, 32 Hf, 3 C and 8 H in all, on 1.06 nm², which makes 0.95 of the added species per nm². The clean face is metastable, as a rearranged form of a slab of 96 atoms lies about 0.4 eV lower in r²SCAN+rVV10.", "definition": "A binding energy is the energy that takes one electron out of that atom's core shell, with the other electrons relaxed and the nuclei held, as in the main line of an X-ray photoelectron spectrum (XPS). It counts from the clean face's vacuum level, with the substrate's own lines held where they are on the clean face, as spectra are aligned in practice. A measured spectrum counts from the sample's Fermi level, and so lies several eV lower, so it's the distances between the lines here, the substrate's included, that compare with one. A shift is this line less the other, so that a positive one is a higher binding energy. Its initial-state part is the change in the depth of the shell's Kohn–Sham level without a hole, and its final-state part is the rest, which is negative where the hole is better screened. Satellites, multiplets and vibrations are left out.", "method": "Plane-wave PAW DFT in VASP 6.6.1, in r²SCAN, HSE06 and PBEsol, all on that one structure, with a cutoff of 450 eV, real-space projectors, Gaussian smearing of 0.05 eV, the Γ point, and the Coulomb kernel cut off across the vacuum. The PAW files are O, Hf_sv_GW, C and H. Each energy is the difference of two self-consistent total energies, with and without the hole (ΔSCF). The hole is spherical and has no spin, and the rest of the core is frozen. The runs have no spin. The electron leaves the slab. Our own classical correction turns the thin slab, with a hole in every cell, into a thick solid with one hole. It treats the hole as a charge in a layered dielectric (after Komsa and Pasquarello, Phys. Rev. Lett. 110, 095505, 2013), whose permittivity is the slab's own answer to a field in r²SCAN. With a hole the bands' fillings are held, with few or no empty bands, so VASP's warnings of too few bands and of their order are expected. The energy is minimised until a step gains under 3 meV, or for at most 16 steps (twice, if those still gain over 30), in PBEsol from the ground state's orbitals, and then in each other functional from the last one's. That aims at the state which grows out of the ground state, though where the hole pulls an empty level down, electrons can drift into it. Charges are Bader's, from critic2, and count the hole's own. They're only a rough guide to a shift, since a hole makes its atom's basin swell, and the border between two atoms of one element moves easily. So a species' gain of Bader electrons overstates what the hole draws from the slab, most of all where its atom is bonded to the surface. A bond here is a distance within about 0.4 Å of the sum of two covalent radii.", "scale": "The calculation gives only differences, so each functional is made to match one measured line of each element, which no shift depends on: O 1s at 539.9 eV in H2O gas (as given by Ozaki et al., 2016); C 1s at 290.84 eV in CH4 gas (as given by Wang and Chong, 2025); Hf 4f7/2 at 14.2 eV from the Fermi level in hafnium (as given by the X-Ray Data Booklet), with HSE06 made to match r²SCAN on HfCl4 gas instead. ", "known_errors": "Our lab check was on OH, water and small molecules on oxides, half of them on TiO₂. r²SCAN missed 14 measured shifts between two lines of one element in one sample by 0.30 eV on average, or 11% of their mean size (HSE06 by 0.31 eV and PBEsol by 0.29 eV), and by 1.1 at most, and had the right sign in 14 of the 14 of 0.2 eV or more. It missed 4 distances between lines of unlike elements by 0.34 eV on average, or 0.16% (HSE06 by 0.26 eV and PBEsol by 0.53 eV), and by 0.5 at most. That met our own marks. It had no case like this one, with such a species on this sort of substrate, so these values' errors may be larger. A transition metal's own line in a compound is less sure: r²SCAN missed 6 measured shifts of Ti, Cr, Fe and Co between gases by 0.45 eV on average, or 18% (HSE06 by 0.30 eV). The scale of Hf is set in a metallic crystal, and carries over to other materials less well. On such scales r²SCAN's binding energies of gases were off from measurements by -0.1 to +0.1 eV for Sn, -1.2 to -0.3 eV for Ti, -1.1 to -0.3 eV for Cr, +0.3 to +0.4 eV for Fe and +0.2 to +0.9 eV for Co (at most 0.3%), and no other element was tested. A distance between such a line and another element's has that error too, and shifts between like compounds should be surer. On the molecules by which we chose the PAW files, r²SCAN's shifts differed on average from those of all-electron PySCF, whose whole core relaxes, by 0.03 eV for O (2%; 8 molecules; 0.05 eV in the final-state part alone), 0.05 eV for C (1%; 10 molecules; 0.03 eV in the final-state part alone) and 0.04 eV for Hf (2%; 3 molecules; 0.25 eV in the final-state part alone). In tests on a few insulators and semiconductors, a line moved by 0.03 eV on average and 0.16 at most with the holes twice as far apart, at the same coverage (21 holes, in PBEsol); by 0.03 eV on average and 0.10 at most with a thicker slab (9 holes, in PBEsol); by 0.01 eV on average and 0.08 at most with a finer k-mesh (15 holes, in PBEsol); by 0.03 eV on average and 0.13 at most with a cutoff of 600 eV and exact projectors (9 holes, in r²SCAN). Between our thin slabs of one compound, the distance of the substrate's own lines from each other varies by up to about 0.4 eV (0.7 in SrTiO₃). No shift of a surface species from a free molecule was checked against measurements, and such a one also has the error of the face's vacuum level. The lines are for this coverage, and include the field of the species in the other cells. In three PBEsol tests outside metals, a quarter of the coverage moved a line by 0.14 to 0.37 eV, or 14 to 27% of the species' change to the vacuum level. A line also depends on its structure: bonds 0.02 Å shorter moved one molecule's Hf 4f by 0.22 eV.", "substrate": {"about": "Its own lines are of a hole on one atom near the clean slab's middle, which is only 5 Å under its outermost atoms, moved by their initial-state shifts to the mean of that element's atoms there.", "binding_energy_eV": {"Hf 4f7/2": {"r²SCAN": 22.11, "HSE06": 22.1, "PBEsol": 21.76}, "O 1s": {"r²SCAN": 536.05, "HSE06": 536.04, "PBEsol": 536.18}}, "standard_deviation_of_those_atoms'_levels_in_r²SCAN_eV": {"Hf": 0.02, "O": 0.19}, "electronic_permittivity_in_the_slab's_middle_in_r²SCAN": 4.2, "change_of_the_vacuum_level_from_the_clean_face's_in_r²SCAN_eV": -0.74}, "lines": [{"line": "O 1s", "atom": "O1", "which_is": "O in iPrOH, bonded to H and C, and to Hf of the surface", "atoms_like_it_with_itself": 1, "bond_lengths_ang": {"H": [1.03], "C": [1.48], "surface Hf": [2.17]}, "hydrogen_bonds": ["donated to O, 1.58 Å from the H"], "height_over_the_clean_face's_outermost_heavy_atom_ang": 0.6, "binding_energy_eV": {"r²SCAN": 538.86, "HSE06": 538.88, "PBEsol": 538.86}, "shifts": [{"from": "the substrate's own line", "eV": {"r²SCAN": 2.81, "HSE06": 2.84, "PBEsol": 2.68}, "initial-state_part_in_r²SCAN_eV": 1.85, "final-state_part_in_r²SCAN_eV": 0.96}, {"from": "free iPrOH's O bonded to H and C", "eV": {"r²SCAN": 0.36, "HSE06": 0.39, "PBEsol": 0.3}, "initial-state_part_in_r²SCAN_eV": 2.54, "final-state_part_in_r²SCAN_eV": -2.18}], "in_r²SCAN": {"bader_charge_without_and_with_the_hole_e": [-1.3, -0.79], "species'_gain_of_bader_electrons_with_the_hole": 0.22, "correction_for_the_hole's_images_already_included_eV": 3.2}}, {"line": "C 1s", "atom": "C2", "which_is": "C in iPrOH, bonded to H, O and 2 C", "atoms_like_it_with_itself": 1, "bond_lengths_ang": {"H": [1.09], "O": [1.48], "C": [1.51, 1.51]}, "height_over_the_clean_face's_outermost_heavy_atom_ang": 2.0, "binding_energy_eV": {"r²SCAN": 292.69, "HSE06": 292.78, "PBEsol": 292.66}, "shifts": [{"from": "free iPrOH's C bonded to H, O and 2 C", "eV": {"r²SCAN": 0.43, "HSE06": 0.47, "PBEsol": 0.35}, "initial-state_part_in_r²SCAN_eV": 1.67, "final-state_part_in_r²SCAN_eV": -1.24}], "in_r²SCAN": {"bader_charge_without_and_with_the_hole_e": [0.39, -0.6], "species'_gain_of_bader_electrons_with_the_hole": 0.15, "correction_for_the_hole's_images_already_included_eV": 3.41}}, {"line": "C 1s", "atom": "C3", "which_is": "C in iPrOH, bonded to 3 H and C", "atoms_like_it_with_itself": 2, "bond_lengths_ang": {"H": [1.09, 1.09, 1.09], "C": [1.51]}, "height_over_the_clean_face's_outermost_heavy_atom_ang": 2.5, "binding_energy_eV": {"r²SCAN": 290.66, "HSE06": 290.68, "PBEsol": 290.62}, "shifts": [{"from": "free iPrOH's C bonded to 3 H and C (the one at 290.73 eV in r²SCAN, 1.52 Å from its heavy neighbour)", "eV": {"r²SCAN": -0.07, "HSE06": -0.07, "PBEsol": -0.14}, "initial-state_part_in_r²SCAN_eV": 1.05, "final-state_part_in_r²SCAN_eV": -1.12}], "in_r²SCAN": {"bader_charge_without_and_with_the_hole_e": [-0.02, -1.13], "species'_gain_of_bader_electrons_with_the_hole": 0.11, "range_of_the_like_atoms'_initial-state_shifts_from_this_one_eV": [0.0, 0.1], "correction_for_the_hole's_images_already_included_eV": 3.5}}, {"line": "Hf 4f7/2", "atom": "Hf4", "which_is": "surface Hf bonded to 4 O, and to O of the species", "atoms_like_it_with_itself": 1, "bond_lengths_ang": {"O": [1.91, 1.95, 2.07, 2.12], "species O": [2.17]}, "height_over_the_clean_face's_outermost_heavy_atom_ang": -0.9, "binding_energy_eV": {"r²SCAN": 22.37, "HSE06": 22.39, "PBEsol": 22.02}, "shifts": [{"from": "the substrate's own line", "eV": {"r²SCAN": 0.26, "HSE06": 0.28, "PBEsol": 0.27}, "initial-state_part_in_r²SCAN_eV": 0.01, "final-state_part_in_r²SCAN_eV": 0.25}], "in_r²SCAN": {"bader_charge_without_and_with_the_hole_e": [2.55, 2.7], "correction_for_the_hole's_images_already_included_eV": 2.94}}, {"line": "O 1s", "atom": "O5", "which_is": "surface O bonded to 2 Hf", "atoms_like_it_with_itself": 1, "bond_lengths_ang": {"Hf": [1.94, 2.03]}, "height_over_the_clean_face's_outermost_heavy_atom_ang": 0.0, "binding_energy_eV": {"r²SCAN": 534.98, "HSE06": 534.93, "PBEsol": 535.15}, "shifts": [{"from": "the substrate's own line", "eV": {"r²SCAN": -1.07, "HSE06": -1.12, "PBEsol": -1.03}, "initial-state_part_in_r²SCAN_eV": -1.09, "final-state_part_in_r²SCAN_eV": 0.02}], "in_r²SCAN": {"bader_charge_without_and_with_the_hole_e": [-1.24, -0.74], "correction_for_the_hole's_images_already_included_eV": 2.97}}, {"line": "Hf 4f7/2", "atom": "Hf6", "which_is": "surface Hf bonded to 6 O", "atoms_like_it_with_itself": 1, "bond_lengths_ang": {"O": [2.03, 2.05, 2.14, 2.14, 2.17, 2.23]}, "height_over_the_clean_face's_outermost_heavy_atom_ang": -0.8, "binding_energy_eV": {"r²SCAN": 21.93, "HSE06": 21.91, "PBEsol": 21.6}, "shifts": [{"from": "the substrate's own line", "eV": {"r²SCAN": -0.19, "HSE06": -0.19, "PBEsol": -0.15}, "initial-state_part_in_r²SCAN_eV": -0.34, "final-state_part_in_r²SCAN_eV": 0.15}], "in_r²SCAN": {"bader_charge_without_and_with_the_hole_e": [2.64, 2.78], "correction_for_the_hole's_images_already_included_eV": 2.91}}], "agreement_of_the_functionals": {"shifts_whose_sign_they_agree_on": 6, "shifts_whose_sign_they_disagree_on": 0, "other_shifts_within_0.1_eV_of_zero_in_one_or_more": 1, "their_mean_span": "0.09 eV, or 12% of the shifts' mean size"}, "clean_face's_top_atoms'_binding_energies_in_r²SCAN_eV": ["O bonded to 2 Hf, 0.3 Å deep: 535.15", "Hf bonded to 5 O, 0.9 Å deep: 22.14", "Hf bonded to 6 O, 1.1 Å deep: 21.97", "O bonded to 3 Hf, 1.7 Å deep: 536.33", "O bonded to 4 Hf, 2.0 Å deep: 536.36", "O bonded to 4 Hf, 2.6 Å deep: 536.13"], "structure": {"about": "In Å, with z along the outward normal. The atoms with lines are numbered, and the rest of the species and the slab's nearest atoms follow.", "cell_ang": [[10.179, 0.0, 0.0], [0.0, 10.368, 0.0], [0.0, 0.0, 24.0]], "atoms": ["O1 0.00 0.00 0.00", "C2 0.40 0.26 1.40", "C3 1.24 -0.90 1.88", "Hf4 -0.30 1.61 -1.43", "O5 3.38 0.13 -0.62", "Hf6 4.82 1.33 -1.38", "C 1.13 1.58 1.39", "H 2.03 1.51 0.76", "H 0.48 2.40 1.07", "H 1.46 1.84 2.40", "H -0.53 0.33 1.97", "H 0.70 -1.84 1.79", "H 2.18 -0.95 1.33", "H 1.47 -0.76 2.94", "H -0.35 -0.97 -0.13", "O -1.12 -2.28 -0.54", "O -1.43 2.82 -0.49", "Hf 3.14 -1.41 -1.77", "O 1.17 2.70 -2.10", "O 3.84 2.93 -0.54", "O -0.82 -0.02 -2.59", "O -1.21 2.48 -3.14", "O 6.21 2.75 -2.18", "O 6.59 0.20 -0.94", "O 4.50 -0.19 -2.89", "O 3.87 2.34 -3.12", "Hf -2.42 -1.13 -1.75", "O 1.31 -2.35 -2.08", "O 4.02 -2.81 -0.60", "Hf 0.01 -3.68 -1.47", "O 2.00 -0.36 -3.42", "Hf -2.50 4.01 -1.72", "Hf 0.37 3.53 -4.03", "Hf 5.41 3.48 -3.98", "Hf 3.22 0.89 -4.42", "Hf -1.89 0.95 -4.43", "Hf 2.64 4.03 -1.64", "O -1.02 -2.75 -3.17"]}, "run_times": ["the ground state of a slab in VASP, in PBEsol and then r²SCAN and then HSE06, with its answer to a field (108 atoms): 1,705 s on 16 vCPUs (AMD EPYC).", "a core hole of a slab in VASP, in PBEsol and then r²SCAN and then HSE06, 6 runs (108 atoms): 1,081 to 1,963 s each on 16 vCPUs (AMD EPYC, Intel Xeon)."]}